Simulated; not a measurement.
{"formula": "KHgSb", "space_group": "P6_3/mmc", "property": "Seebeck coefficient against doping and temperature", "of": {"carriers": "holes"}, "method": {"name": "Boltzmann equation at a constant relaxation time, on r²SCAN's bands with spin–orbit coupling and without rVV10", "program": "The DFT code and BoltzTraP2 26.3.1", "known_error": "In our tests on 18 doped crystals with gaps under 1 eV in r²SCAN, it missed 76 measured coefficients by 24 μV/K in the median, and nine in ten by under 100. Our checks add no k-points between the lines that a note describes, so a value can occasionally be off by several times what they show, above all where many bands cross near an edge, as in a supercell."}, "notes": ["The undoped values hang on the gap, and the coefficient above all on the assumption that electrons and holes have the same relaxation time.", "Each mass is that of one parabolic band with as many holes and the same conductivity or Seebeck coefficient. Those are of the holes alone, and count the undoped crystal's own among them.", "While one sign of carrier conducts, the coefficient depends on how the relaxation time changes with energy, and not on its length. The second set of values has scattering in proportion to the density of states, which in doped crystals missed measurements by more, nearly always falling short, and sometimes had the wrong sign.", "The highest power factor is sought among the dopings of 10¹⁷ to 10²¹ per cm³ that give the coefficient the carriers' own sign, and leave the Fermi level within 0.5 eV of the gap.", "Doping only moves the Fermi level in the static crystal's bands, which is crude at 10²¹ per cm³. Phonon drag and polarons are left out, and whether the crystal can be so doped or so heated isn't calculated.", "The remaining notes are on the crystal's structure and ground state.", "The ground state's two gaps alone don't show whether spin–orbit coupling has inverted the bands."], "caution": "Some of these results are doubtful; see the notes after them.", "structure": {"cell": {"a": 4.823, "c": 9.941}, "sites": [["K", "2a", 0, 0, 0], ["Hg", "2c", "1/3", "2/3", 0.25], ["Sb", "2d", "1/3", "2/3", 0.75]], "relaxed_in": "r²SCAN+rVV10", "starting_structure": "a calculated one from the Materials Project"}, "values": {"net_doping_per_cm3": [1e+18, 1e+19, 1e+20, 1e+21], "seebeck_coefficient_microvolt_per_K": {"300 K": [123, 313, 132, 27], "600 K": [-104, 31, 191, 60], "900 K": [-99, -66, 166, 98]}, "seebeck_coefficient_with_scattering_by_density_of_states_microvolt_per_K": {"300 K": [-297, 222, 116, 33], "600 K": [-196, -197, 102, 42], "900 K": [-156, -161, -65, 49]}, "seebeck_coefficient_by_axis_microvolt_per_K": {"a": {"300 K": [118, 314, 132, 27], "600 K": [-106, 28, 192, 59], "900 K": [-101, -68, 164, 93]}, "c": {"300 K": [281, 303, 106, -34], "600 K": [14, 136, 152, 157], "900 K": [37, 74, 206, 274]}}, "conductivity_over_relaxation_time_1e18_per_ohm_m_s": {"300 K": [0.13, 0.61, 5.6, 41], "600 K": [1.6, 1.4, 5.2, 40], "900 K": [4.5, 4.2, 5.6, 37]}, "conductivity_over_relaxation_time_by_axis_1e18_per_ohm_m_s": {"a": {"300 K": [0.18, 0.88, 8.1, 61], "600 K": [2.4, 2.1, 7.6, 59], "900 K": [6.7, 6.2, 8.2, 55]}, "c": {"300 K": [0.012, 0.073, 0.63, 0.87], "600 K": [0.093, 0.1, 0.46, 1.4], "900 K": [0.21, 0.21, 0.41, 2.9]}}, "undoped_seebeck_coefficient_microvolt_per_K": {"300 K": -160, "600 K": -116, "900 K": -102}, "undoped_seebeck_coefficient_with_scattering_by_density_of_states_microvolt_per_K": {"300 K": -317, "600 K": -194, "900 K": -155}, "undoped_seebeck_coefficient_by_axis_microvolt_per_K": {"a": {"300 K": -165, "600 K": -118, "900 K": -104}, "c": {"300 K": 13, "600 K": -1, "900 K": 33}}, "undoped_conductivity_over_relaxation_time_1e18_per_ohm_m_s": {"300 K": 0.14, "600 K": 1.7, "900 K": 4.6}, "undoped_conductivity_over_relaxation_time_by_axis_1e18_per_ohm_m_s": {"a": {"300 K": 0.21, "600 K": 2.4, "900 K": 6.8}, "c": {"300 K": 0.0099, "600 K": 0.094, "900 K": 0.21}}, "undoped_carriers_of_each_sign_per_cm3": {"300 K": 5.6e+17, "600 K": 6.8e+18, "900 K": 2e+19}, "fermi_level_below_the_valence_band_top_eV": {"300 K": [-0.1, -0.04, 0.04, 0.28], "600 K": [-0.15, -0.11, 0.0, 0.27], "900 K": [-0.18, -0.16, -0.04, 0.25]}, "conductivity_mass_in_electron_masses": {"300 K": [0.46, 0.47, 0.5, 0.68], "600 K": [0.53, 0.53, 0.55, 0.7], "900 K": [0.59, 0.59, 0.61, 0.75]}, "seebeck_mass_in_electron_masses": {"300 K": [1.2, 1.2, 1.1, 0.9], "600 K": [1.1, 1.1, 1.1, 1.0], "900 K": [1.1, 1.1, 1.1, 1.2]}, "highest_power_factor_over_relaxation_time_1e10_W_per_m_K2_s": {"300 K": 10, "600 K": 21, "900 K": 36}, "doping_at_that_power_factor_per_cm3": {"300 K": 6e+19, "600 K": 2e+20, "900 K": 6e+20}, "seebeck_coefficient_at_that_power_factor_microvolt_per_K": {"300 K": 171, "600 K": 145, "900 K": 120}, "gap_of_these_bands_eV": 0.17}, "ground_state": {"method": "r²SCAN+rVV10", "program": "dft", "energy_above_hull_meV_per_atom": 0, "magnetic_order": "none"}, "notes_on_the_results": {"notes": ["The undoped crystal's own electrons and holes change the coefficient by 10 μV/K or more up to 10¹⁸ per cm³ at 300 K, up to 10²⁰ at 600 K and up to 10²⁰ at 900 K, and the second set's often at heavier doping and lower temperature too. Those values, of which some even have their sign reversed, hang on the gap, and on giving electrons and holes the same relaxation time. r²SCAN usually makes a gap too narrow. HSE06 gives these bands a gap of 0.29 eV.", "The bands have a gap of 0.17 eV, against an overlap of 0.09 eV without spin–orbit coupling.", "Within 0.3 eV of their top, the valence bands have maxima at a point near k = (0.04, 0.02, 0) (one valley). Here k is in the reciprocal axes of the conventional cell. Valleys with a barrier of under 15 meV between them count as one. Where two bands cross, the interpolation can make the crossing look like a valley.", "The sums count the calculated bands' states within 1.2 eV of the band edges, with BoltzTraP2's limit on the Fermi function's argument (fd._FD_XMAX) set to 60. For the second set, our script finds the mean squared velocity at each energy in bins of 0.005 meV, on up to eight randomly shifted k-meshes.", "BoltzTraP2 interpolated the bands from 187 k-points that symmetry leaves distinct, and misses further points near the edges by about 1 meV. The crystal's lattice planes lie up to 9.9 Å apart, so each k-point near a band edge was put on a line of 16 across the zone, at right angles to those planes. As a check, the sums were repeated with lines of half as many, and with a Fourier series that is smoother from one line to the next, and on a coarser mesh of the interpolated bands, each time with other random shifts. That changes the given tables of Seebeck coefficients and conductivities by 3% or less, with a coefficient's size taken as at least 86 μV/K and at most 500.", "If the real crystal has a gap, even HSE06 may leave it too narrow or closed, since the structure was relaxed without one, which can move the bonds that set it.", "The values without an axis are for grains of all orientations side by side. It can conduct under 5% as well along c as it does at best, so the coefficient there is of little use, and a few carriers of the other sign can set it.", "The remaining notes are on the crystal's structure and ground state.", "The ground state's bands, in r²SCAN+rVV10, touch or overlap only slightly, and that functional can close a real gap."]}, "run_times": {"this_property": ["r²SCAN single point, 3 runs (6 atoms): from 7 s (75 k-points) to 14 s (500 k-points) on 4 vCPUs (Intel Xeon), summing to 33 s.", "r²SCAN single point with band energies, 3 runs (6 atoms, 256 k-points): from 16 s (bands at 20 k-points) to 28 s (bands at 115 k-points) on 4 vCPUs (Intel Xeon), summing to 62 s.", "r²SCAN single point with band energies (6 atoms, 256 k-points, bands at 309 k-points): 20 s on 16 vCPUs (Intel Xeon).", "r²SCAN+SOC single point with band energies, 4 runs (6 atoms, 405 k-points): from 9 s to 31 s (both of those: bands at 44 k-points) on 16 vCPUs, summing to 68 s.", "r²SCAN+SOC single point with band energies (6 atoms, 405 k-points, bands at 77 k-points): 2.3 min on 4 vCPUs (Intel Xeon).", "BoltzTraP2, band interpolation and Boltzmann transport, 4 runs (6 atoms, 7 bands): from 16 s to 37 s (both of those: 187 irreducible k-points) on 4 vCPUs (AMD EPYC), summing to 1.7 min.", "BoltzTraP2, band interpolation and search for valleys (6 atoms, 7 bands, 116 irreducible k-points): 7 s on 4 vCPUs (AMD EPYC).", "Together these used 46 vCPU-minutes."]}}